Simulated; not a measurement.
{"formula": "Ba2BN2Cl", "space_group": "R-3m", "property": "effective masses", "method": {"name": "r²SCAN without spin–orbit coupling or phonons, as the bare bands' conductivity masses, averaged over each edge's carriers at 300 K", "program": "The DFT code and BoltzTraP2 26.3.1", "known_error": "We have no test on bands as narrow as its holes', whose masses depend strongly on the functional, and whose real carriers often hop as small polarons, while in our tests the electrons' masses of 12 semiconductors were 8% off HSE06's."}, "notes": ["A carrier's mass is the harmonic mean over directions.", "The distance to the next band is the least at one k-point, among the states within 0.1 eV of the edge.", "Coordinates of k are in the reciprocal axes of the conventional cell.", "The remaining notes are on the crystal's structure and ground state.", "The gap in r²SCAN is typically 20 to 30% too narrow, by our tests."], "values": {"electron_mass_mₑ": 0.46, "electron_masses_by_direction_mₑ": {"in the ab plane": 0.45, "along c": 0.47}, "electron_density_of_states_mass_mₑ": 0.45, "effective_density_of_conduction_states_at_300_K_per_cm3": 7.6e+18, "conduction_bottom_at": "Γ", "distance_to_the_next_conduction_band_eV": 1.38, "hole_mass_mₑ": 5.5, "hole_masses_by_direction_mₑ": {"in the ab plane": 4.0, "along c": 21}, "hole_density_of_states_mass_mₑ": 13, "effective_density_of_valence_states_at_300_K_per_cm3": 1.1e+21, "valence_top_at": "zone-boundary point k = (0.5, 0, 0.5)", "distance_to_the_next_valence_band_eV": 0.01}, "structure": {"cell": {"a": 4.366, "c": 26.612}, "sites": [["Ba", "6c", 0, 0, 0.25], ["B", "3a", 0, 0, 0], ["N", "6c", 0, 0, 0.0504], ["Cl", "3b", 0, 0, 0.5]], "relaxed_in": "r²SCAN", "starting_structure": "a calculated one from the Open Quantum Materials Database"}, "ground_state": {"method": "r²SCAN", "program": "dft", "energy_above_hull_meV_per_atom": 0, "magnetic_order": "none"}, "run_times": {"this_property": ["r²SCAN single point with band energies, 3 runs (6 atoms, 64 k-points): from 9 s (bands at 49 k-points) to 22 s (bands at 226 k-points) on 4 vCPUs (Intel Xeon), summing to 41 s.", "r²SCAN single point with band energies, 2 runs (6 atoms, 64 k-points, bands at 320 k-points): 5 to 7 s each on 16 vCPUs (Intel Xeon).", "BoltzTraP2, band interpolation and Boltzmann transport (6 atoms, 3 bands, 298 irreducible k-points): 7 s on 4 vCPUs (AMD EPYC).", "Together these used 6.4 vCPU-minutes."]}}